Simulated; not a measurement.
{"formula": "MnTi2S6", "space_group": "P-3m1", "property": "surface energy and band edges", "of": {"face": "(0 0 0 1)", "termination": "S, with Ti at 1.41 Å, S at 2.82 Å, S at 5.77 Å and Mn at 7.06 Å beneath it as cut"}, "method": {"name": "r²SCAN+rVV10 on a slab, with HSE06 for the band edges that are marked so", "program": "dft", "known_error": "Magnets with a gap are untested, and on ten faces of other crystals ionisation energies were on average 0.8 eV too low in r²SCAN and 0.4 eV off in HSE06, and up to 1.7 and 1.1 too low."}, "notes": ["Those differ slightly, which adds to the error of any difference between the runs, and can by itself fail a check.", "The slab was started in the crystal's magnetic order, and no other was tried at the face.", "Layers, chains or molecules can stay where the learned potential left them, with forces under the limit, so the outer atoms' moves are unsure.", "The moments are sizes, for each element's outermost atoms, however deep those lie. Each is within a sphere whose radius is about 0.4 of its atom's shortest bond, so a change in that bond at the face changes the value by that alone.", "The cut breaks no bond between nearest neighbours.", "The slab's atoms weren't shaken in DFT, so any distortion that orders the orbitals at the face may have been missed. In our tests with a U on six faces whose ions have a choice of orbitals, shaking lowered two surface energies, by 12 and 23%.", "The slab is bare and stoichiometric. A learned potential (PET-OMat) chose its cut and starting positions, from which r²SCAN+rVV10 relaxed it, with its middle held. A reconstruction may have been missed.", "The remaining notes are on the crystal's structure and ground state.", "r²SCAN+rVV10 can choose the wrong magnetic order, or give one to a crystal that really has none."], "caution": "The crystal's structure or ground state is in some doubt; see the notes after the results.", "values": {"surface_energy_J_per_m2": 0.19, "cleavage_energy_meV_per_A2": 23.3, "ionisation_energy_eV": 6.07, "electron_affinity_eV": 5.91, "ionisation_energy_hse06_eV": 6.22, "electron_affinity_hse06_eV": 5.64, "gap_at_face_eV": 0.16, "tensile_surface_stress_averaged_over_directions_N_per_m": 0.0, "outer_atoms_move_out_from_slab_middle_A": {"S": 0.0}, "moment_within_spheres_of_topmost_atoms_μB": {"Mn": 3.04}, "their_moment_within_spheres_in_the_crystal_μB": {"Mn": 3.04}}, "structure": {"cell": {"a": 3.395, "c": 17.052}, "sites": [["Mn", "1a", 0, 0, 0], ["Ti", "2c", 0, 0, 0.3312], ["S", "2d", "1/3", "2/3", 0.0756], ["S", "2d", "1/3", "2/3", 0.414], ["S", "2d", "1/3", "2/3", 0.7516]], "relaxed_in": "r²SCAN+rVV10", "starting_structure": "a calculated one, made by putting other elements into a structure from the Materials Project or the Crystallography Open Database and relaxing it with the learned potential PET-OMat", "slab": {"atoms": 18, "thickness_A": 34.1, "surface_cell": {"a": 3.4, "b": 3.4, "gamma": 120.0}}}, "ground_state": {"method": "r²SCAN+rVV10", "program": "dft", "energy_above_hull_meV_per_atom": 1, "magnetic_order": "ferromagnetic", "kind_of_order_is_decided_in_this_method": false}, "notes_on_the_results": {"notes": ["The remaining notes are on the crystal's structure and ground state.", "The magnetic order is undecided, since the lowest states are too close to rank with confidence.", "Calculated moments can open a gap as narrow as this crystal's in one that is really a metal, as r²SCAN's do in TaSe₂, though a real gap may also be wider."]}, "run_times": {"this_property": ["The learned potential PET-OMat, first guess at the structure, which DFT may not use (9 atoms): 8 s on 4 vCPUs (Intel Xeon).", "The learned potential PET-OMat, screening and relaxations of candidate slabs (at most 96 atoms, 15 faces): 3.9 min on 16 vCPUs (AMD EPYC).", "r²SCAN+rVV10 relaxation in a fixed cell, 2 runs (49 k-points, spin-polarised, cell with vacuum): 7 s (9 atoms, 3 steps) and 9 s (18 atoms, 2 steps) on 16 vCPUs (AMD EPYC).", "r²SCAN+rVV10 single point, 3 runs (9 atoms, spin-polarised): from 9 s (25 k-points, cell with vacuum) to 12 s (81 k-points, cell with vacuum) on 4 vCPUs (AMD EPYC), summing to 32 s.", "r²SCAN+rVV10 single point (18 atoms, 81 k-points, spin-polarised, cell with vacuum): 12 s on 16 vCPUs (AMD EPYC).", "r²SCAN+rVV10 single point with band energies (18 atoms, 81 k-points, bands at 19 k-points, spin-polarised, cell with vacuum): 14 s on 16 vCPUs (AMD EPYC).", "r²SCAN+rVV10 single point with band energies, 2 runs (9 atoms, bands at 1 k-point, spin-polarised): 8 s (36 k-points) and 11 s (144 k-points) on 4 vCPUs (AMD EPYC).", "HSE06 single point with band energies (9 atoms, 36 k-points, bands at 3 k-points, spin-polarised): 12 s on 16 vCPUs (AMD EPYC).", "PBEsol+U single point, 6 runs (9 atoms, 25 k-points, spin-polarised): 4 to 8 s each on 4 vCPUs, summing to 31 s.", "PBEsol+U search for the lowest filling of the orbitals (9 atoms, 25 k-points, spin-polarised, light settings): 4 s on 4 vCPUs (Intel Xeon Platinum 8488C).", "HSE06 single point with band energies (9 atoms, 36 k-points, bands at 3 k-points, spin-polarised): 41 s on 16 vCPUs (Intel Xeon).", "HSE06 single point (9 atoms, 25 k-points, spin-polarised, cell with vacuum): 22 s on 16 vCPUs (AMD EPYC).", "Together these used 1.7 vCPU-hours."]}}